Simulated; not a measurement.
{"formula": "Ba2MnScS5", "space_group": "Cmc2_1", "property": "band gap", "method": {"name": "HSE06, without phonons or spin–orbit coupling", "program": "dft", "known_error": "In our tests on 44 magnetic insulators of 3d metals, HSE06 missed the measured gap, mostly an edge of absorption, by 0.7 eV on average, and was usually too wide."}, "notes": ["Whether the gap is direct is judged in the zone of the magnetic cell, which is twice as large as the crystal's primitive cell and folds its bands.", "HSE06 can hold up moments and open a false gap in a compound that is really a metal, as many with one d electron or a mixed valence are.", "The remaining notes are on the crystal's structure and ground state.", "r²SCAN+rVV10 can choose the wrong magnetic order, or give one to a crystal that really has none."], "structure": {"cell": {"a": 4.081, "b": 17.463, "c": 12.451}, "sites": [["Ba", "4a", 0, 0.1255, 0], ["Ba", "4a", 0, 0.1276, 0.3622], ["Mn", "4a", 0, 0.4394, 0.2486], ["Sc", "4a", 0, 0.2004, 0.6684], ["S", "4a", 0, 0.0382, 0.6701], ["S", "4a", 0, 0.3085, 0.0388], ["S", "4a", 0, 0.3123, 0.3121], ["S", "4a", 0, 0.3396, 0.6799], ["S", "4a", 0, 0.4964, 0.4075]], "relaxed_in": "r²SCAN+rVV10", "starting_structure": "a calculated one from the Alexandria database"}, "values": {"band_gap_eV": 0.96, "gap_type": "indirect", "least_direct_gap_eV": 1.07}, "ground_state": {"method": "r²SCAN+rVV10", "program": "dft", "energy_above_hull_meV_per_atom": 63, "band_gap_eV": 0.31, "magnetic_order": "antiferromagnetic"}, "run_times": {"this_property": ["HSE06 single point with band energies (36 atoms, 8 k-points, bands at 7 k-points, spin-polarised): 5.6 min on 32 vCPUs (Intel Xeon).", "PBEsol+U single point, 2 runs (36 atoms, 4 k-points, spin-polarised): 20 to 25 s each on 4 vCPUs (AMD EPYC).", "PBEsol+U search for the lowest filling of the orbitals (36 atoms, 4 k-points, spin-polarised, light settings): 25 s on 4 vCPUs (AMD EPYC).", "HSE06 single point with band energies (36 atoms, 8 k-points, bands at 7 k-points, spin-polarised): 20 min on 32 vCPUs (AMD EPYC).", "Together these used 14 vCPU-hours."]}}